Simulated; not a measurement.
{"reaction": "Si(nPr)(OMe)3 + HF → Si(nPr)F(OMe)2 + MeOH", "what": "Exchange of OMe in trimethoxy(propyl)silane with HF, in the gas", "ligands": {"nPr": "propyl", "OMe": "methoxo"}, "about": "Each species is calculated as one uncharged molecule in vacuum, in its lowest form found, whatever its form in a real solid, liquid or vapour. Molecules are chosen to fill series, and some have never been made.", "series": ["Exchange of OMe in Si(OMe)3Z with HF, in the gas", "Exchange of OMe in Si(nPr)(OMe)3 with a co-reactant, in the gas"], "method": {"program": "The DFT code, in Gaussian basis sets, with all electrons and scalar relativity (X2C).", "structures": "Shapes, conformers and spins were searched with the learned potential OrbMol-v2. The lowest few of each spin were then relaxed in PBE0-D3(BJ), which also gave the harmonic vibrations. That used x2c-TZVPPall on C and H, and the energies' basis on other atoms.", "energies": "Single points on those structures, each with a search for lower electronic states, in x2c-TZVPPall (quadruple zeta from K on) with added diffuse functions, and with no counterpoise correction. Open shells are unrestricted, and so is a singlet where that lowers it. Each species has the spin that is lowest in ωB97M-V, which is the main method. ωB97M(2) is a double hybrid.", "CCSD(T)": "On restricted Hartree–Fock orbitals, in x2c-TZVPPall, plus MP2's change on going to x2c-QZVPPall with added diffuse functions. Hf to Hg instead have cc-pwCVTZ-PP and cc-pwCVQZ-PP, with core potentials. The valence is correlated, with any shells just under it, and the rest is frozen. It isn't extrapolated to a complete basis.", "thermal_terms": "An ideal gas at 1 bar, of rigid rotors with PBE0-D3(BJ)'s unscaled harmonic vibrations. The entropy of modes under about 100 cm⁻¹ is damped by Grimme's formula. Only one conformer counts, so entropies and free energies of floppy molecules are rough. All the methods share these terms, and the spin–orbit shift.", "charges_and_bond_orders": "Intrinsic charges and spin populations come from the DFT code's own form of intrinsic atomic orbitals, and bond orders are Wiberg–Mayer indices in similar orbitals.", "spin_orbit_coupling": "Only degenerate radicals' first-order lowering is counted, from their PBE0 orbitals, or for a free atom from the DFT code's built-in PBE atom."}, "check_against_measurements": "This reaction counts as unchecked, as the check had too few cases like it. On 30 measured exchange enthalpies (nearly all the mean, per ligand, of replacing all of a centre's halides, methyls or hydrides with HF or water), ωB97M-V is off by a mean of 5 kJ/mol (11%), and passes the marks that were set beforehand.", "check_of_the_search": "Of 139 random reactions that were searched again, with 2.5 times the effort and other random starts, 0 of 263 species and 2 of 32 saddles came out over 4 kJ/mol lower. The largest fall in a barrier was 41 kJ/mol (13%). The reaction enthalpies moved by a mean of 0.1 kJ/mol (0.04%). That leaves out 1 whose repeat hadn't ended.", "products_less_reactants": {"enthalpy_at_298_K_kJ_per_mol": {"ωB97M-V": -42.5, "PBE0-D3(BJ)": -41.5, "r²SCAN-D4": -45.3, "ωB97M(2)": -41.7, "CCSD(T)": -40.7}, "agreement": "The 5 values agree on its sign. They span 5 kJ/mol, or 11% of ωB97M-V's.", "its_parts_kJ_per_mol": {"ωB97M-V electronic energy": -45.5, "spin–orbit shift": 0.0, "PBE0-D3(BJ) zero-point energy": 6.3, "heating to 298 K": -3.3}, "PBE0-D3(BJ)_entropy_at_298_K_J_per_mol_K": 23, "ωB97M-V_Gibbs_energy_at_1_bar_kJ_per_mol": {"298 K": -49, "500 K": -55, "700 K": -61}, "D3(BJ)_dispersion's_part_of_PBE0's_value_kJ_per_mol": 7.3}, "barrier": {"path": "One step, in the reactant's spin, in which one molecule of the co-reactant binds to the centre, and passes a hydrogen to the leaving ligand's donor atom. No other mechanism was searched, and one may be faster. Any complex of the two reactants isn't calculated here. Where a Lewis acid meets a base such as NH3 or H2O, the barrier from their complex can be higher by 100 kJ/mol or more.", "search": "It's the lowest found in 48 tries with the learned potential OrbMol-v2, refined in PBE0-D3(BJ). Only the potential's own saddle, which lies close by, was followed downhill to both sides.", "check_against_measurements": "This kind of step is unchecked, as the check had no such case. A check on 9 measured activation energies (of β-hydride elimination from alkyls of B, Al and Ga, and of the decay of SiH4, Si2H6 and GeH4) missed its marks, as only 5 gave a saddle in PBE0. With ωB97M-V added for such saddles, 9 of the same cases give one, and ωB97M-V is off by a mean of 10 kJ/mol (6.3%), and most on Si2H6, whose saddle lies under its products. Its changes between like molecules are 83% off, and too few are clear for a verdict.", "from_the_separate_reactants_to_the_saddle_without_tunnelling": {"enthalpy_at_298_K_kJ_per_mol": {"ωB97M-V": 45.5, "PBE0-D3(BJ)": 47.1, "r²SCAN-D4": 37.9, "ωB97M(2)": 50.4, "CCSD(T)": 55.5}, "agreement": "The 5 values agree on its sign. They span 18 kJ/mol, or 39% of ωB97M-V's.", "its_parts_kJ_per_mol": {"ωB97M-V electronic energy": 45.3, "spin–orbit shift": 0.0, "PBE0-D3(BJ) zero-point energy": 7.5, "heating to 298 K": -7.3}, "PBE0-D3(BJ)_entropy_at_298_K_J_per_mol_K": -166, "ωB97M-V_Gibbs_energy_at_1_bar_kJ_per_mol": {"298 K": 95, "500 K": 128, "700 K": 160}, "D3(BJ)_dispersion's_part_of_PBE0's_value_kJ_per_mol": -6.9}, "saddle_in_PBE0-D3(BJ)": {"imaginary_wavenumber_cm⁻¹": 420, "breaking": [{"bond": "F–H", "length_Å": 1.294, "order": 0.26}, {"bond": "Si–O", "length_Å": 1.791, "order": 0.52}], "forming": [{"bond": "O–H", "length_Å": 1.076, "order": 0.54}, {"bond": "Si–F", "length_Å": 2.046, "order": 0.26}], "moving_hydrogen's_intrinsic_charge_e": 0.43, "centre's_intrinsic_charge_e": 1.67, "atoms_Å": "Si 0.000 0.000 0.000; C 4.059 -0.514 -1.026; C 2.550 -0.429 -1.177; C 1.851 -0.034 0.123; H 4.474 0.446 -0.709; H 4.543 -0.794 -1.964; H 4.336 -1.256 -0.273; H 2.302 0.299 -1.954; H 2.163 -1.392 -1.524; H 2.114 -0.752 0.909; H 2.207 0.946 0.451; C -0.806 2.021 1.655; O -0.888 0.697 1.180; H -1.274 2.047 2.641; H -1.328 2.709 0.990; H 0.229 2.358 1.746; C -1.933 -0.528 -2.041; O -0.658 -0.007 -1.666; H -2.732 0.021 -1.541; H -2.027 -0.434 -3.121; H -1.962 -1.571 -1.743; C -0.471 -2.236 1.431; O -0.490 -1.580 0.193; H 0.540 -2.280 1.855; H -0.819 -3.261 1.287; H -1.124 -1.741 2.156; F 0.184 1.834 -0.887; H -0.446 1.047 -1.698"}}, "rates": {"method": "Transition-state theory for this one path, with no tunnelling or recrossing, for a free precursor molecule in 100 Pa of the co-reactant. It's capped where the step or its reverse would outrun the collisions of hard spheres 5 Å across. Where the two bind by over about 90 kJ/mol, most of the precursor can be held as their complex, and reacts more slowly than this. It's the forward rate alone, in the high-pressure limit, so a small molecule at a reactor's pressure can be far slower, and a surface far faster. The rates aren't checked against measurements, and an error of 10 kJ/mol changes one 8-fold at 300 °C. The methods share their entropies, whose error can be tenfold too, and isn't in the spread.", "200 °C": {"log10_of_the_rate_per_s": {"ωB97M-V": -3.6, "PBE0-D3(BJ)": -3.8, "r²SCAN-D4": -2.8, "ωB97M(2)": -4.2, "CCSD(T)": -4.7}, "spread_across_methods_in_powers_of_ten": 1.9, "in_ωB97M-V": {"set_by": "the saddle", "ΔH_kJ_per_mol": 44, "log10_of_the_prefactor_of_exp(−ΔH/RT)_per_s": 1.2}}, "300 °C": {"log10_of_the_rate_per_s": {"ωB97M-V": -2.6, "PBE0-D3(BJ)": -2.8, "r²SCAN-D4": -1.9, "ωB97M(2)": -3.1, "CCSD(T)": -3.5}, "spread_across_methods_in_powers_of_ten": 1.6, "in_ωB97M-V": {"set_by": "the saddle", "ΔH_kJ_per_mol": 44, "log10_of_the_prefactor_of_exp(−ΔH/RT)_per_s": 1.3}}, "400 °C": {"log10_of_the_rate_per_s": {"ωB97M-V": -1.9, "PBE0-D3(BJ)": -2.1, "r²SCAN-D4": -1.3, "ωB97M(2)": -2.3, "CCSD(T)": -2.7}, "spread_across_methods_in_powers_of_ten": 1.4, "in_ωB97M-V": {"set_by": "the saddle", "ΔH_kJ_per_mol": 43, "log10_of_the_prefactor_of_exp(−ΔH/RT)_per_s": 1.4}}}, "species": [{"species": "Si(nPr)(OMe)3", "name": "trimethoxy(propyl)silane", "formula": "C6H16O3Si", "spin": "singlet", "starts_relaxed": {"by the learned potential": 40, "by DFT, until clearly higher": 3}, "in_PBE0-D3(BJ)": {"bonds_to_the_centre": [{"ligand": "nPr", "count": 1, "distances_Å": {"Si–C": 1.853}, "bond_order": 0.82, "relaxed_force_constant_N_per_m": 302, "ligand's_intrinsic_charge_e": -0.31}, {"ligand": "OMe", "count": 2, "distances_Å": {"Si–O": 1.631}, "bond_order": 0.78, "relaxed_force_constant_N_per_m": 480, "ligand's_intrinsic_charge_e": -0.46}, {"ligand": "OMe", "count": 1, "distances_Å": {"Si–O": 1.642}, "bond_order": 0.75, "relaxed_force_constant_N_per_m": 454, "ligand's_intrinsic_charge_e": -0.47}], "angles_degrees": {"C–Si–O": [107, 112, 113], "O–Si–O": [105, 108, 112]}, "centre's_charge_e": {"intrinsic": 1.69, "Bader": 3.17}, "dipole_moment_D": 0.99, "highest_filled_level_eV": -7.83, "orbital_gap_eV": 7.65, "zero_point_energy_kJ_per_mol": 585.2, "entropy_at_298_K_J_per_mol_K": 517, "strongest_harmonic_infrared_bands_[cm⁻¹,km/mol]": [[839, 123], [1147, 555], [1216, 248], [3017, 122], [3116, 145]], "atoms_Å": "Si 0.000 0.000 0.000; C 4.178 0.383 -0.481; C 2.714 0.771 -0.366; C 1.799 -0.428 -0.126; H 4.525 -0.109 0.431; H 4.814 1.254 -0.653; H 4.335 -0.314 -1.309; H 2.585 1.490 0.448; H 2.400 1.292 -1.276; H 1.918 -1.161 -0.934; H 2.101 -0.948 0.791; C -1.366 1.687 1.576; O -0.157 1.042 1.245; H -1.203 2.275 2.479; H -2.166 0.965 1.768; H -1.687 2.355 0.772; C -0.850 0.081 -2.552; O -0.588 0.735 -1.334; H -1.517 -0.774 -2.410; H -1.328 0.792 -3.227; H 0.074 -0.271 -3.024; C -0.758 -2.255 1.255; O -0.931 -1.337 0.202; H 0.168 -2.827 1.139; H -1.596 -2.953 1.243; H -0.737 -1.755 2.229"}}, {"species": "HF", "name": "hydrogen fluoride", "formula": "HF", "smiles": "F", "spin": "singlet"}, {"species": "Si(nPr)F(OMe)2", "name": "fluorodimethoxy(propyl)silane", "formula": "C5H13FO2Si", "spin": "singlet", "starts_relaxed": {"by the learned potential": 40, "by DFT, until clearly higher": 3}, "in_PBE0-D3(BJ)": {"bonds_to_the_centre": [{"ligand": "nPr", "count": 1, "distances_Å": {"Si–C": 1.845}, "bond_order": 0.83, "relaxed_force_constant_N_per_m": 313, "ligand's_intrinsic_charge_e": -0.3}, {"ligand": "F", "count": 1, "distances_Å": {"Si–F": 1.603}, "bond_order": 0.64, "relaxed_force_constant_N_per_m": 490, "ligand's_intrinsic_charge_e": -0.57}, {"ligand": "OMe", "count": 1, "distances_Å": {"Si–O": 1.631}, "bond_order": 0.77, "relaxed_force_constant_N_per_m": 480, "ligand's_intrinsic_charge_e": -0.46}, {"ligand": "OMe", "count": 1, "distances_Å": {"Si–O": 1.618}, "bond_order": 0.81, "relaxed_force_constant_N_per_m": 509, "ligand's_intrinsic_charge_e": -0.45}], "angles_degrees": {"C–Si–F": [109], "C–Si–O": [109, 114], "F–Si–O": [107, 110], "O–Si–O": [108]}, "centre's_charge_e": {"intrinsic": 1.76, "Bader": 3.18}, "dipole_moment_D": 1.22, "highest_filled_level_eV": -8.25, "orbital_gap_eV": 8.04, "zero_point_energy_kJ_per_mol": 481.1, "entropy_at_298_K_J_per_mol_K": 474, "strongest_harmonic_infrared_bands_[cm⁻¹,km/mol]": [[825, 118], [857, 113], [889, 148], [1154, 444], [1218, 205]], "atoms_Å": "Si 0.000 0.000 0.000; C -3.126 1.277 -2.517; C -2.295 0.373 -1.623; C -1.047 1.068 -1.080; H -3.460 2.164 -1.975; H -2.546 1.618 -3.378; H -4.012 0.762 -2.895; H -2.904 0.021 -0.786; H -2.002 -0.524 -2.177; H -0.425 1.431 -1.907; H -1.326 1.960 -0.509; F 1.295 0.835 0.441; C 1.462 -1.389 -1.783; O 0.536 -1.361 -0.721; H 2.392 -0.879 -1.517; H 1.688 -2.431 -2.011; H 1.050 -0.922 -2.684; C -0.429 -1.375 2.278; O -0.849 -0.442 1.305; H -0.129 -2.319 1.815; H 0.409 -0.984 2.861; H -1.266 -1.561 2.951"}}, {"species": "MeOH", "name": "methanol", "formula": "CH4O", "smiles": "CO", "spin": "singlet"}], "run_times": ["search over shapes, conformers and spins, with the learned potential OrbMol-v2, 4 runs (2 to 26 atoms): 10 to 84 s each on 4 vCPUs (AMD EPYC).", "PBE0-D3(BJ) relaxations and vibrations, in the DFT code, 2 runs (22 to 26 atoms): 84 to 113 s each on 8 vCPUs (AMD EPYC).", "single points in four functionals, with PBE0's charges and bond orders, in the DFT code, 2 runs (22 to 26 atoms): 75 to 95 s each on 8 vCPUs (AMD EPYC).", "PBE0-D3(BJ) relaxations and vibrations, in the DFT code, 2 runs (2 to 6 atoms): 4 to 16 s each on 4 vCPUs (AMD EPYC).", "single points in four functionals, with PBE0's charges and bond orders, in the DFT code, 2 runs (2 to 6 atoms): 9 to 20 s each on 4 vCPUs (AMD EPYC).", "CCSD(T) in a triple-zeta basis, and MP2 in a quadruple-zeta one, in the DFT code (26 atoms): 24 s on one H200.", "CCSD(T) in a triple-zeta basis, and MP2 in a quadruple-zeta one, in the DFT code, 2 runs (2 to 6 atoms): 3 to 5 s each on 4 vCPUs (AMD EPYC).", "CCSD(T) in a triple-zeta basis, and MP2 in a quadruple-zeta one, in the DFT code (22 atoms): 233 s on 32 vCPUs (AMD EPYC).", "search for the saddle point, with the learned potential OrbMol-v2 (28 atoms): 446 s on 4 vCPUs (Intel Xeon).", "PBE0-D3(BJ) saddle search and vibrations, in the DFT code (28 atoms): 62 s on 16 vCPUs (AMD EPYC).", "single points in four functionals, with PBE0's charges and bond orders, in the DFT code (28 atoms): 71 s on 16 vCPUs (AMD EPYC).", "CCSD(T) in a triple-zeta basis, and MP2 in a quadruple-zeta one, in the DFT code (28 atoms): 37 s on one H100."]}